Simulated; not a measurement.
{"formula": "AgPS2", "space_group": "R-3", "property": "electric field gradients and quadrupole couplings", "method": {"name": "r²SCAN", "program": "dft", "known_error": "In our tests on 74 crystals, 83 quadrupole couplings of various elements lay typically 10% from the measured ones, and within 25% four times in five, though small ones can be far off."}, "notes": ["The gradients are for atoms at rest. Vzz is the tensor's principal value of largest size. A coupling is the size of eQVzz/h, for the isotope's tabulated quadrupole moment Q (Stone, IAEA, INDC(NDS)-0833, 2021). A site's number counts its element's sites in the structure's order.", "The remaining notes are on the crystal's structure and ground state.", "r²SCAN puts Cu's and Ag's filled d levels too high, so such a compound's gap is typically 0.6 to 1.1 eV too narrow, and can close."], "caution": "The crystal's structure or ground state is in some doubt; see the notes after the results.", "values": {"sites": {"Ag": {"Vzz_1e21_V_per_m2": -3.09, "asymmetry": 0.5}, "P": {"Vzz_1e21_V_per_m2": -10.4, "asymmetry": 0.21}, "S1": {"Vzz_1e21_V_per_m2": 16.4, "asymmetry": 0.4, "Vzz_axis": "towards a neighbouring P", "isotope": "33S", "quadrupole_coupling_size_MHz": 27.5, "highest_NQR_line_MHz": 14.1}, "S2": {"Vzz_1e21_V_per_m2": -14.8, "asymmetry": 0.51, "Vzz_axis": "at 86° to its shortest bond (to P)", "isotope": "33S", "quadrupole_coupling_size_MHz": 24.8, "highest_NQR_line_MHz": 12.9}}}, "structure": {"cell": {"a": 13.562, "c": 9.632}, "sites": [["Ag", "18f", 0.0061, 0.4163, 0.3172], ["P", "18f", 0.0421, 0.16, 0.2864], ["S", "18f", 0.0296, 0.444, 0.8322], ["S", "18f", 0.041, 0.1576, 0.8182]], "relaxed_in": "r²SCAN", "starting_structure": "a guess, made by putting other elements into another crystal's structure, and relaxing or resizing it with learned potentials"}, "ground_state": {"method": "r²SCAN", "program": "dft", "energy_above_hull_meV_per_atom": 68, "magnetic_order": "none"}, "notes_on_the_results": {"notes": ["By Löwdin's projections, S1's p orbital along the axis of Vzz holds 1.20 electrons, and the two across it 1.74 each on average; S2's p orbital along the axis of Vzz holds 1.77 electrons, and the two across it 1.31 each on average. These counts move charge from anions to cations, so they compare only between sites with like neighbours, and to about 0.03 electron. In our tests such counts followed large changes of a gradient, but not always those of about 10%.", "The remaining notes are on the crystal's structure and ground state.", "Learned potentials relaxed some other structures of this formula and put them higher, and DFT didn't calculate them, so one may still be lower."]}, "run_times": {"this_property": ["r²SCAN single point with electric field gradients (24 atoms, 100 k-points): 16 s on 16 vCPUs (Intel Xeon).", "r²SCAN single point (24 atoms, 100 k-points): 12 s on 16 vCPUs (AMD EPYC).", "Together these used 7.5 vCPU-minutes."]}}